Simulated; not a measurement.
{"formula": "Ba(AsF6)(BF4)", "space_group": "Pnma", "property": "spin–orbit splittings at the band edges", "method": {"name": "r²SCAN with spin–orbit coupling", "program": "dft", "known_error": "In our tests on 11 semiconductors with no atom heavier than tellurium, r²SCAN's split-off energies were typically 5% under the measured ones (in Carrier and Wei, arXiv:cond-mat/0403409), while its gaps are usually too narrow, and its spin splittings have had only one test against measurement (Sakano et al., arXiv:1205.3005)."}, "notes": ["The bands, and so the gap, were made self-consistent with spin–orbit coupling, with no atom moved.", "The crystal has an inversion, which with time reversal keeps every level twofold, so no band's spins are split.", "The remaining notes are on the crystal's structure and ground state.", "The gap of a halide in r²SCAN is typically 25 to 35% too narrow, by our tests."], "structure": {"cell": {"a": 10.519, "b": 6.346, "c": 11.949}, "sites": [["Ba", "4c", 0.2372, 0.25, 0.1105], ["B", "4c", 0.3602, 0.25, 0.4281], ["As", "4c", 0.4818, 0.25, 0.8009], ["F", "4c", 0.0773, 0.25, 0.815], ["F", "4c", 0.3245, 0.25, 0.3153], ["F", "4c", 0.3864, 0.25, 0.9202], ["F", "4c", 0.4927, 0.25, 0.4353], ["F", "8d", 0.0757, 0.0552, 0.6368], ["F", "8d", 0.115, 0.5555, 0.2427], ["F", "8d", 0.1888, 0.571, 0.9807]], "relaxed_in": "r²SCAN", "starting_structure": "a calculated one from the Materials Project"}, "values": {"r²SCAN_gap_without_the_coupling_eV": 6.57, "r²SCAN_gap_with_the_coupling_eV": 6.57, "valence_top_at": "Γ", "conduction_bottom_at": "Γ", "valence_spin_splitting_meV": 0, "valence_spin_splitting_coefficient_α_eV_Å": 0, "conduction_spin_splitting_meV": 0, "conduction_spin_splitting_coefficient_α_eV_Å": 0}, "ground_state": {"method": "r²SCAN", "program": "dft", "energy_above_hull_meV_per_atom": 0, "magnetic_order": "none"}, "notes_on_the_results": {"notes": ["Without the coupling, neither edge is a threefold level that lies clear of the other bands, so no split-off energy is given."]}, "run_times": {"this_property": ["r²SCAN+SOC single point with band energies (52 atoms, 12 k-points, with a search for the band edges over many further k-points): 72 s on 16 vCPUs (AMD EPYC)."]}}